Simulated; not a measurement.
{"material": "amorphous SiO₂/largely crystalline HfO₂ with an oxide layer of 50% Ho and 50% Lu", "family": "dipole layers between amorphous silica and largely crystalline hafnia", "design": {"dopant": "Lu", "codopant": "Ho", "share": 50}, "added_cations_1e14_per_cm2": {"Ho": 3.63, "Lu": 3.63}, "method": "Learned potentials made this structure. NEP89 quenched the two films, and PET-MAD relaxed them, and then, with every mass set to 25 u, melted the middle of the stack at 5000 K, held it at 3200 K for 4.5 ps, cooled it to 1400 K in 9 ps and then to 100 K, and relaxed it. r²SCAN in our DFT code at 500 eV (PAW, Γ point, dipole correction) then relaxed it for up to 12 steps, towards 0.12 eV/Å. Atoms tagged 0 stayed where the potentials put them, and those tagged 2 moved as one body. The undoped stacks' and crystalline oxides' values were calculated beforehand in our DFT code, with the same PAW files. A threshold shift is the vacuum step of a blank, which is the same stack with a layer of HfO₂, less this stack's. The learned potential is poor for open 4f shells, so it melted Y in place of Ho, and only the DFT relaxation tells the two apart. There Ho is trivalent, with its 4f electrons held in the core, so their levels are left out of the gap.", "check_against_measurements": "This method missed its check: for six elements, differences between mean shifts were 0.32 V off, where 0.25 was allowed and predicting no change gives 0.44. That supports a large change's direction, and not its size. The other quantities are unchecked. No measured shift was compared for Ho. No measured shift was compared for Lu.", "limits": "There is no silicon channel, gate metal or fixed charge, and the layer was put at the interface by hand. The potentials have no explicit long-range electrostatics. PET-MAD's energies favour large dipoles more than r²SCAN's do, so it probably exaggerates differences between layers. The slab's free faces can set its gap. The melt's height is fixed by an assumed volume for each oxide, which the added thickness mostly repeats.", "note": "This is one small glass. Its step scatters from glass to glass by 0.6 to 1.2 V, depending on the layer, so only the mean of many is a prediction. A state's shares are as our DFT code divides it among the atoms, and another division would give other shares.", "caution": "Some of these results are doubtful; see the notes after them.", "zero_of_the_shifts": "The blank only adds HfO₂ to HfO₂, which should shift nothing, yet its vacuum step lies 0.26 ± 0.05 V from that of the stack with no layer, for an unknown cause. So the zero of these shifts is unsure by about that much, and those from the blank were mostly more negative than the measured ones. This layer's mean shift is negative from the blank and positive from the stack with no layer, so the calculation doesn't show which way it moves a threshold.", "threshold_shift_of_all_cells_V": {"mean": -0.219, "standard_error": 0.072, "cells": 128, "mean_from_the_stack_with_no_layer": 0.046}, "r2SCAN": {"vacuum_step_hafnia_less_silica_eV": -2.077, "slab_gap_eV": 3.966, "highest_filled_state_shares": {"O": 0.94, "Si": 0.03, "Hf": 0.01, "Ho": 0.01, "Lu": 0.0}, "lowest_empty_state_shares": {"O": 0.39, "Si": 0.0, "Hf": 0.6, "Ho": 0.0, "Lu": 0.01}, "threshold_shift_V": -0.308, "largest_force_left_eV_per_angstrom": 0.106, "dopants": {"Ho": {"effective_coordination_number": 5.68, "oxygen_bond_angstrom": 2.266, "share_of_its_oxygens_on_Si": 0.44, "share_of_its_oxygens_on_Hf": 0.72}, "Lu": {"effective_coordination_number": 5.67, "oxygen_bond_angstrom": 2.224, "share_of_its_oxygens_on_Si": 0.33, "share_of_its_oxygens_on_Hf": 0.9}}, "Si_O_Si_bridges": 40, "oxygens_on_one_Si": 17, "O_O_bonds": 0}, "structure_from_the_learned_potentials": {"cell_angstrom": [10.5, 10.5, 29.0], "elements": "O Si Si Si O O O Si O O O Si Si O Si O Si Si Si O Si O O Si O O O Si Si O O O O O Si O O Si O O Si O O O O Si O O Si O O O O Si O Si O O O Si Si O O Si O O O O O O O O Hf O O Hf O O O O Hf O O Hf Hf O Hf O O O Hf O Hf O O O O O Hf O Hf O O O Hf O O Hf O O Hf Hf O O Hf O O O O Hf Hf O O O O Hf O Hf O O Hf O O O Hf O O O Hf O Hf O O Hf O O O O O Ho Ho Lu O Lu Lu O O O Lu Ho Ho O O O", "tags": "11100011111001000110111001011001110001011000001100101011000001110010000121212211121221122211111221212111221211112122221122111122221211222222112111111111111111111111", "positions_angstrom": [[3.147, 6.013, 14.536], [0.527, 7.523, 13.011], [6.333, 7.448, 9.352], [1.159, 3.825, 6.117], [6.919, 7.622, 6.133], [6.469, 1.469, 6.354], [10.163, 3.926, 9.984], [9.504, 2.569, 10.666], [2.738, 3.108, 15.185], [7.686, 10.383, 11.177], [2.073, 7.227, 12.479], [8.874, 3.632, 6.442], [10.361, 4.846, 8.618], [6.691, 4.802, 12.781], [3.841, 4.795, 5.921], [1.033, 4.197, 7.704], [7.846, 0.888, 7.031], [7.236, 0.981, 10.11], [4.679, 10.037, 10.051], [4.77, 3.497, 5.522], [6.229, 6.204, 12.155], [9.89, 1.128, 9.977], [0.98, 7.265, 18.322], [8.081, 8.376, 7.016], [1.217, 0.791, 8.354], [6.67, 6.436, 10.58], [1.856, 8.238, 7.534], [0.303, 8.964, 18.735], [0.473, 0.02, 9.539], [8.982, 2.022, 6.736], [10.392, 9.069, 8.986], [4.59, 6.347, 12.234], [5.448, 8.619, 10.052], [2.706, 4.558, 12.318], [2.26, 1.358, 7.251], [3.602, 4.779, 7.52], [3.718, 9.927, 8.744], [7.377, 7.964, 14.444], [2.317, 4.683, 5.328], [7.863, 2.467, 10.542], [3.655, 3.396, 11.534], [7.567, 8.204, 8.576], [1.594, 2.268, 6.102], [10.159, 4.002, 5.491], [4.715, 6.122, 5.599], [6.066, 3.047, 6.405], [10.285, 6.057, 13.037], [5.605, 0.873, 9.96], [0.318, 7.854, 8.01], [0.245, 6.421, 8.784], [1.382, 10.38, 10.883], [8.157, 9.908, 6.475], [2.533, 2.192, 11.395], [4.162, 3.597, 8.462], [10.026, 2.308, 12.191], [3.157, 6.094, 12.926], [7.372, 3.883, 5.88], [3.384, 2.216, 8.063], [7.768, 0.681, 8.617], [3.17, 9.232, 7.368], [5.41, 7.195, 6.609], [4.068, 3.899, 10.052], [6.835, 7.457, 13.016], [2.505, 0.572, 11.83], [5.585, 6.609, 8.124], [2.811, 0.039, 6.474], [3.853, 10.266, 11.445], [9.612, 7.793, 6.889], [8.996, 4.578, 7.765], [4.389, 8.449, 6.677], [5.712, 3.369, 7.977], [0.582, 7.685, 14.692], [4.142, 0.043, 23.243], [6.886, 5.262, 20.091], [5.614, 0.044, 21.858], [0.748, 1.377, 17.974], [2.849, 8.8, 23.615], [8.134, 7.042, 21.664], [4.204, 3.874, 17.943], [1.005, 9.591, 17.38], [6.241, 3.184, 13.946], [8.137, 3.543, 21.665], [4.115, 8.958, 19.076], [4.142, 3.543, 23.246], [6.726, 5.296, 22.15], [3.722, 6.846, 17.414], [6.993, 5.365, 16.44], [5.609, 7.044, 21.856], [0.043, 1.793, 23.666], [0.042, 8.794, 23.668], [0.438, 5.192, 18.241], [6.689, 6.941, 17.794], [8.184, 3.725, 19.573], [1.732, 1.725, 19.974], [7.134, 3.894, 17.833], [2.889, 0.044, 21.657], [5.29, 8.792, 23.671], [1.946, 5.203, 19.875], [9.394, 3.543, 23.246], [10.093, 0.093, 19.054], [1.476, 5.298, 22.144], [1.617, 3.514, 17.944], [7.19, 1.896, 19.821], [10.298, 8.79, 12.417], [1.479, 1.795, 22.143], [0.358, 7.047, 21.853], [10.312, 3.87, 14.77], [6.729, 1.793, 22.151], [4.401, 1.784, 19.691], [9.289, 5.129, 16.888], [5.168, 8.492, 17.288], [7.86, 7.004, 19.521], [5.614, 3.544, 21.859], [9.274, 8.34, 18.897], [1.478, 8.796, 22.141], [0.363, 0.045, 21.852], [0.04, 5.295, 23.668], [5.287, 5.295, 23.672], [6.899, 8.693, 20.068], [9.14, 2.963, 16.337], [9.392, 7.044, 23.246], [8.14, 0.037, 21.665], [9.401, 5.459, 19.548], [7.898, 1.453, 16.836], [1.32, 5.642, 16.359], [2.97, 3.365, 19.45], [2.887, 3.546, 21.662], [9.397, 0.041, 23.245], [8.1, 5.296, 23.619], [8.103, 1.796, 23.62], [10.111, 5.825, 15.04], [2.847, 5.3, 23.615], [2.794, 1.013, 17.704], [5.318, 4.719, 15.555], [6.727, 8.794, 22.149], [2.882, 7.053, 21.66], [0.361, 3.546, 21.853], [2.85, 1.797, 23.614], [4.139, 7.046, 23.244], [5.29, 1.793, 23.672], [3.255, 0.188, 19.571], [1.525, 9.013, 19.96], [8.1, 8.793, 23.622], [3.324, 4.699, 16.185], [6.198, 8.426, 15.478], [4.759, 2.907, 12.569], [6.188, 10.226, 17.704], [2.201, 0.745, 13.436], [8.154, 6.702, 15.174], [5.764, 2.126, 17.863], [2.059, 7.912, 16.252], [6.884, 0.236, 15.471], [0.164, 1.624, 16.122], [7.95, 10.397, 19.288], [3.221, 0.954, 15.516], [8.201, 9.353, 14.335], [5.224, 1.679, 15.574], [7.707, 3.882, 15.208], [2.853, 7.212, 19.438], [1.237, 2.994, 13.462], [9.061, 0.072, 12.686], [3.747, 9.366, 16.09], [9.724, 2.945, 18.399], [7.368, 1.543, 13.808]]}, "structure_after_r2SCAN": {"cell_angstrom": [10.5, 10.5, 29.0], "elements": "O Si Si Si O O O Si O O O Si Si O Si O Si Si Si O Si O O Si O O O Si Si O O O O O Si O O Si O O Si O O O O Si O O Si O O O O Si O Si O O O Si Si O O Si O O O O O O O O Hf O O Hf O O O O Hf O O Hf Hf O Hf O O O Hf O Hf O O O O O Hf O Hf O O O Hf O O Hf O O Hf Hf O O Hf O O O O Hf Hf O O O O Hf O Hf O O Hf O O O Hf O O O Hf O Hf O O Hf O O O O O Ho Ho Lu O Lu Lu O O O Lu Ho Ho O O O", "tags": "11100011111001000110111001011001110001011000001100101011000001110010000121212211121221122211111221212111221211112122221122111122221211222222112111111111111111111111", "positions_angstrom": [[3.154, 6.18, 14.308], [0.476, 7.551, 12.637], [6.336, 7.454, 9.316], [1.159, 3.825, 6.117], [6.919, 7.622, 6.133], [6.469, 1.469, 6.354], [10.18, 3.895, 9.959], [9.501, 2.563, 10.638], [2.836, 3.135, 14.946], [7.573, 10.38, 11.143], [2.016, 7.177, 12.135], [8.874, 3.632, 6.442], [10.361, 4.846, 8.618], [6.632, 4.79, 12.592], [3.841, 4.795, 5.921], [1.033, 4.197, 7.704], [7.846, 0.888, 7.031], [7.193, 0.998, 10.079], [4.704, 10.04, 10.022], [4.77, 3.497, 5.522], [6.17, 6.186, 11.979], [9.883, 1.062, 10.037], [0.989, 7.396, 17.889], [8.081, 8.376, 7.016], [1.217, 0.791, 8.354], [6.712, 6.388, 10.459], [1.856, 8.238, 7.534], [0.343, 9.084, 18.27], [0.484, -0.002, 9.522], [8.982, 2.022, 6.736], [10.392, 9.069, 8.986], [4.531, 6.302, 11.973], [5.466, 8.621, 10.035], [2.652, 4.519, 12.266], [2.26, 1.358, 7.251], [3.602, 4.779, 7.52], [3.718, 9.927, 8.744], [7.36, 8.031, 14.158], [2.317, 4.683, 5.328], [7.862, 2.467, 10.512], [3.601, 3.377, 11.484], [7.567, 8.204, 8.576], [1.594, 2.268, 6.102], [10.159, 4.002, 5.491], [4.715, 6.122, 5.599], [6.066, 3.047, 6.405], [10.147, 6.145, 12.702], [5.571, 0.914, 9.888], [0.318, 7.854, 8.01], [0.245, 6.421, 8.784], [1.465, 10.334, 10.8], [8.157, 9.908, 6.475], [2.494, 2.167, 11.328], [4.162, 3.597, 8.462], [10.02, 2.3, 12.154], [3.107, 6.105, 12.696], [7.372, 3.883, 5.88], [3.384, 2.216, 8.063], [7.768, 0.681, 8.617], [3.17, 9.232, 7.368], [5.41, 7.195, 6.609], [4.045, 3.918, 10.036], [6.708, 7.486, 12.808], [2.54, 0.552, 11.748], [5.585, 6.609, 8.124], [2.811, 0.039, 6.474], [3.918, 10.275, 11.44], [9.612, 7.793, 6.889], [8.996, 4.578, 7.765], [4.389, 8.449, 6.677], [5.712, 3.369, 7.977], [0.587, 7.756, 14.312], [4.18, 0.169, 22.823], [6.945, 5.385, 19.671], [5.652, 0.17, 21.438], [0.82, 1.476, 17.524], [2.887, 8.926, 23.195], [8.172, 7.168, 21.243], [4.322, 3.973, 17.644], [1.047, 9.7, 16.912], [6.28, 3.147, 13.723], [8.175, 3.669, 21.245], [4.148, 9.038, 18.764], [4.18, 3.67, 22.825], [6.764, 5.422, 21.729], [3.738, 6.915, 17.084], [6.964, 5.438, 16.118], [5.647, 7.17, 21.436], [0.081, 1.919, 23.246], [0.08, 8.921, 23.248], [0.465, 5.278, 17.84], [6.698, 7.034, 17.439], [8.264, 3.864, 19.185], [1.768, 1.852, 19.543], [7.222, 3.929, 17.456], [2.926, 0.17, 21.237], [5.328, 8.918, 23.251], [1.956, 5.31, 19.482], [9.432, 3.669, 22.826], [10.171, 0.218, 18.614], [1.513, 5.424, 21.724], [1.761, 3.672, 17.496], [7.237, 2.031, 19.447], [10.264, 8.814, 12.027], [1.517, 1.921, 21.722], [0.396, 7.173, 21.433], [10.295, 4.002, 14.483], [6.767, 1.92, 21.731], [4.438, 1.875, 19.328], [9.281, 5.24, 16.556], [5.186, 8.567, 16.991], [7.924, 7.145, 19.11], [5.652, 3.67, 21.438], [9.297, 8.488, 18.414], [1.516, 8.922, 21.721], [0.401, 0.171, 21.432], [0.078, 5.421, 23.248], [5.325, 5.421, 23.251], [6.961, 8.825, 19.648], [9.139, 3.062, 16.002], [9.43, 7.17, 22.825], [8.178, 0.164, 21.245], [9.456, 5.595, 19.18], [8.066, 1.438, 16.668], [1.317, 5.741, 15.992], [3.021, 3.478, 19.072], [2.924, 3.672, 21.241], [9.435, 0.167, 22.824], [8.138, 5.422, 23.199], [8.141, 1.922, 23.2], [10.073, 5.942, 14.699], [2.884, 5.426, 23.195], [2.848, 1.099, 17.319], [5.308, 4.78, 15.262], [6.765, 8.92, 21.728], [2.92, 7.179, 21.239], [0.399, 3.672, 21.433], [2.888, 1.923, 23.194], [4.177, 7.172, 22.824], [5.328, 1.92, 23.251], [3.299, 0.287, 19.183], [1.544, 9.14, 19.526], [8.138, 8.919, 23.201], [3.32, 4.764, 15.92], [6.23, 8.563, 15.202], [4.716, 2.825, 12.472], [6.155, 10.356, 17.379], [2.196, 0.682, 13.341], [8.114, 6.762, 14.876], [5.821, 2.221, 17.573], [2.101, 7.959, 15.832], [7.024, 0.27, 15.251], [0.245, 1.786, 15.664], [8.015, 10.549, 18.837], [3.396, 0.972, 15.209], [8.274, 9.358, 14.057], [5.381, 1.762, 15.307], [7.716, 3.965, 14.914], [2.836, 7.321, 19.035], [1.21, 2.87, 13.438], [9.118, 0.092, 12.45], [3.784, 9.399, 15.777], [9.865, 3.116, 18.019], [7.523, 1.583, 13.632]]}, "notes_on_the_results": {"known_limit": "Where our DFT code holds a lanthanide's 4f shell in the core, it uses pslibrary's PAW files with an added f projector. That projector was set by agreement with VASP, so a repeat in VASP isn't wholly independent. "}, "run_times": ["melt and quench of 2 cells with the learned potential PET-MAD, 64 runs (164 atoms): 3,390 to 8,119 s each on 4 vCPUs (AMD EPYC).", "r²SCAN relaxation in our DFT code, 128 runs (164 atoms): 139 to 1,400 s each on 16 vCPUs (AMD EPYC, Intel Xeon).", "HSE06 single point in our DFT code, 4 runs (164 atoms): 642 to 1,086 s each on 16 vCPUs (AMD EPYC, Intel Xeon)."]}